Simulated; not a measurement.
{"formula": "TiMo4Cr", "space_group": "C2/m", "property": "magnetic ground state among collinear orders", "method": {"name": "r²SCAN", "program": "dft", "known_error": "On metals of V to Ni other than oxides and halides in our tests, it told rightly whether a magnet has a net moment or is an antiferromagnet in 82 of 96, made strong magnets' net moments 14% too large on average, and gave moments to 13 of 22 that have no magnetic order. Its competing phases and elements may have used any of our builds. Put on one zero, their energies agreed within 0.13 meV per atom in nine of ten, but about one magnetic run in fifty ended in another state."}, "notes": ["The moments are spins alone, and a site's is that within a sphere whose radius is about 0.4 of its atom's shortest bond.", "A label such as Mo1 counts that element's sites, in the structure's order.", "r²SCAN puts the magnetic metals Cr, Fe and Co too low in energy beside many of their compounds, so one that has been made can seem unstable, most of all where that element is among its competing phases.", "Plain r²SCAN's moments in the antiferromagnetic metals that we tested were about right where the measured ones are large, but 1 to 2 μB too high where those are about 2 μB or less. Plain r²SCAN also gives moments, small or large, to many metals that have no magnetic order."], "structure": {"cell": {"a": 9.31, "b": 4.393, "c": 5.381, "beta": 125.1}, "sites": [["Ti", "2a", 0, 0, 0], ["Mo", "4i", 0.329, 0, 0.6591], ["Mo", "4i", 0.3372, 0, 0.1666], ["Cr", "2c", 0, 0, 0.5]], "relaxed_in": "r²SCAN", "starting_structure": "a calculated one from the Alexandria database"}, "values": {"magnetic_order": "antiferromagnetic", "kind_of_order_is_decided_in_this_method": true, "net_moment_μB_per_formula_unit": 0.0, "site_moments_μB": {"Ti": [0.14, -0.14], "Mo1": [0.12, -0.12], "Mo2": [0.2, -0.2], "Cr": [1.01, -1.01]}}, "ground_state": {"method": "r²SCAN", "program": "dft", "energy_above_hull_meV_per_atom": 103}, "notes_on_the_results": {"notes": ["Spins are parallel out to 4.39 Å, and opposed in all of the Cr–Cr pairs at 5.15 Å and in none at 5.38 Å. The spins form alternating (100) layers, 3.8 Å apart.", "This is the lowest state found from seven collinear starts. With the two compared states relaxed and with the full k-points, this state lies 5.4 meV per Cr below the state without moments."]}}